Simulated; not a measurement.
{"formula": "ZrCuIn2", "space_group": "P4/mmm", "property": "Bader charges", "method": {"name": "r²SCAN, with Bader's analysis of the density", "program": "our DFT code", "known_error": "In our tests on over 100 crystals, our DFT code's and VASP's mean charges of an element differed by 0.01 e in the median, and by about 0.3 e at most, in perchlorates, where our DFT code's match a calculation with all the electrons."}, "notes": ["A Bader charge is not an oxidation state: in a salt it's usually smaller, and in an alloy it also counts how the atoms share the space.", "Our own script averages the atoms' charges, and gives any maximum of the density on a bond between two like atoms of a non-metal or metalloid to those atoms.", "Electrons between the atoms, as in an electride, count as an atom's unless the density has a maximum there."], "values": {"mean_charges_e": {"Zr": 1.27, "Cu": -0.5, "In": -0.38}, "mean_basin_volumes_Å3": {"Zr": 16.1, "Cu": 17.3, "In": 22.1}}, "structure": {"cell": {"a": 4.299, "c": 4.196}, "sites": [["Zr", "1a", 0, 0, 0], ["Cu", "1c", 0.5, 0.5, 0], ["In", "2e", 0, 0.5, 0.5]], "relaxed_in": "r²SCAN", "starting_structure": "a calculated one from the Alexandria database"}, "ground_state": {"method": "r²SCAN", "program": "our DFT code", "energy_above_hull_meV_per_atom": 40, "magnetic_order": "none"}, "run_times": {"this_property": ["Our DFT code, r²SCAN single point with Bader charges (4 atoms, 2,662 k-points): 18 s on 4 vCPUs (AMD EPYC)."]}}